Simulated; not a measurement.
{"formula": "KCuZrTe2Se", "space_group": "Cmcm", "property": "Bader charges", "method": {"name": "r²SCAN+rVV10, with Bader's analysis of the density", "program": "our DFT code", "known_error": "In our tests on over 100 crystals, our DFT code's and VASP's mean charges of an element differed by 0.01 e in the median, and by about 0.3 e at most, in perchlorates, where our DFT code's match a calculation with all the electrons."}, "notes": ["A Bader charge is not an oxidation state: in a salt it's usually smaller, and in an alloy it also counts how the atoms share the space.", "Our own script averages the atoms' charges, and gives any maximum of the density on a bond between two like atoms of a non-metal or metalloid to those atoms.", "Electrons between the atoms, as in an electride, count as an atom's unless the density has a maximum there.", "The values leave out spin–orbit coupling.", "The remaining notes are on the crystal's structure and ground state.", "r²SCAN+rVV10 puts Cu's and Ag's filled d levels too high, so such a compound's gap is typically 0.6 to 1.1 eV too narrow, and can close."], "values": {"mean_charges_e": {"K": 0.8, "Cu": 0.25, "Zr": 1.87, "Te": -0.93, "Se": -1.05}, "mean_basin_volumes_Å3": {"K": 20.7, "Cu": 14.6, "Zr": 14.5, "Te": 40.3, "Se": 29.8}}, "structure": {"cell": {"a": 4.044, "b": 15.187, "c": 10.437}, "sites": [["K", "4c", 0, 0.2671, 0.25], ["Cu", "4c", 0, 0.5322, 0.25], ["Zr", "4a", 0, 0, 0], ["Te", "8f", 0, 0.3667, 0.552], ["Se", "4c", 0, 0.9415, 0.25]], "relaxed_in": "r²SCAN+rVV10", "starting_structure": "a calculated one from the Open Quantum Materials Database"}, "ground_state": {"method": "r²SCAN+rVV10", "program": "our DFT code", "energy_above_hull_meV_per_atom": 5, "magnetic_order": "none"}, "run_times": {"this_property": ["Our DFT code, r²SCAN+rVV10 single point with Bader charges (12 atoms, 288 k-points): 23 s on 16 vCPUs (Intel Xeon)."]}}